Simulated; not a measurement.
{"formula": "CaAg4Ga", "space_group": "F-43m", "property": "optical response and colour of a metal", "method": {"name": "r²SCAN", "program": "dft", "known_error": "In our tests on 21 metals, its reflectance near 633 nm missed the measured one by 4 percentage points in the median, but by 19 to 28 in copper, TiN and AuAl₂, and in an earlier test by 38 in VN."}, "notes": ["The spectrum is that of independent particles, without local fields or spin–orbit coupling. The free electrons' damping isn't calculated, but taken as 0.1 eV. The transitions between bands are smeared by 0.1 eV, and their lifetimes, which would smooth peaks and dips, are left out.", "A reflectance is a flat surface's at normal incidence, and the colour is that of its mirror reflection in daylight. They and ε are means over polarisations. The film is free-standing and has that mean ε, and the sunlight is AM1.5G. The sphere is far smaller than the wavelength, and a value for a range is a mean over photon energy. The dip is the lowest clear local minimum from 390 to 750 nm, and its place is only rough.", "r²SCAN puts the filled d bands of Ag too high, so any transitions from them begin too low, in a true metal by some tenths of an eV.", "The lowest plasmon is taken as the first energy at which ε₁ rises through zero with an ε₂ under 2, or under 5 if that zero is sharp. The strongest peak of energy loss can lie far higher. Over 8 eV ε₁ often grazes zero, so the plasmon can be many eV wide, and another zero could have counted. Its energy hasn't been tested against measurement."], "structure": {"cell": {"a": 7.814}, "sites": [["Ca", "4a", 0, 0, 0], ["Ag", "16e", 0.6247, 0.6247, 0.6247], ["Ga", "4c", 0.25, 0.25, 0.25]], "relaxed_in": "r²SCAN", "starting_structure": "a calculated one from the Alexandria database"}, "values": {"unscreened_plasma_energy_of_free_electrons_eV": 5.35, "lowest_plasmon_eV": 9.23, "interband_onset_eV": null, "reflectance_percent": {"450 nm": 65, "550 nm": 74, "633 nm": 71, "650 nm": 71}, "permittivity_at_633_nm": {"ε1": -16, "ε2": 22}, "dip_in_reflectance": {"wavelength_nm": 400, "reflectance_percent": 47}, "interband_ε2": {"0.5 eV": 84, "0.75 eV": 17, "1 eV": 22, "1.25 eV": 36, "1.5 eV": 31, "2 eV": 20, "3 eV": 6.3, "5 eV": 2.8}, "plasmonic_quality_−ε1/ε2_at_633_nm": 0.73, "colour_CIELAB": {"L*": 89, "a*": -5, "b*": 7, "C*": 8}, "sunlight_absorbed_by_an_opaque_piece_percent": 30, "daylight_through_a_10_nm_film_percent": 25, "absorption_of_a_small_sphere_in_water_um2_per_um3": {"400 to 700 nm": 22, "700 to 1350 nm": 4.4}, "mean_interband_ε2_from_800_to_2500_nm": 30}, "ground_state": {"method": "r²SCAN", "program": "dft", "energy_above_hull_meV_per_atom": 107, "magnetic_order": "none"}, "notes_on_the_results": {"notes": ["The mean ε₁ first rises through zero at 1.19 eV, but with an ε₂ of 33 that is too damped to count as a plasmon. The lowest zero that is sharp, or has little loss, is the plasmon at 9.23 eV.", "Up to 8 eV, the mean ε₂ of the transitions between bands has local peaks of 37 at 1.4 eV, 9.5 at 3.3 eV and 3.7 at 6.0 eV. It is already over 1 at 0.3 eV, the lowest energy that is looked at, so no onset is given. A clear window, in which it stays under 1 just above the plasmon, is looked for only where the plasmon lies under 5 eV.", "Between 0.5 and 5 eV, a small sphere of it in water absorbs with its most prominent peak at 4.40 eV, where its cross-section for each volume is 150 μm² per μm³ and ε is −2.7 + 2.9i. The sphere's plasmon needs ε₁ near −3.5 and a small ε₂."]}, "run_times": {"this_property": ["r²SCAN single point with independent-particle optics (6 atoms, 8×8×8 k-mesh, 90 bands, k·p interpolation between the k-points): 62 s on 4 vCPUs (Intel Xeon)."]}}